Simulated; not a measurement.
{"formula": "BaSe", "space_group": "Fm-3m", "property": "point defect", "of": {"defect": "As on Se's site"}, "method": {"name": "r²SCAN+rVV10 supercell at one k-point, searched from several starting structures in PBEsol, corrected for its size, and set against HSE06's band edges", "program": "VASP 6.6.1, with our DFT code for the band edges and the permittivity, and pydefect 0.10.1 for the correction", "known_error": "Twenty-four acceptors' levels were 0.26 eV from measured ones on average, and mostly too deep; formation energies were 0.5 eV off for Schottky and Frenkel pairs, nearly all in halides, and a like calculation of neutral oxygen vacancies was 0.8 eV off."}, "notes": ["Charges from +3 to −1 were calculated, in a supercell of 54 atoms whose images lie 14.0 Å apart. There, at one mean-value k-point, away from Γ, VASP relaxed 19 defect structures with PBEsol, and then, with r²SCAN+rVV10, the best at each charge that the defect held. A relaxation stops, often at its first step in the second functional, once it is predicted to gain under 4 meV more in the first or 8 meV in the second, and that gain is counted. One that runs out of steps may have up to 50 meV left. The size correction (after Kumagai and Oba) uses a static permittivity of 11.9.", "The remaining notes are on the crystal's structure and ground state.", "The gap in r²SCAN+rVV10 is typically 20 to 30% too narrow, by our tests."], "caution": "Some of these results are doubtful; see the notes after them.", "values": {"host_band_gap_eV": 2.81, "stable_charges": [3, 1, 0, -1], "transition_levels": [{"charges": "+3/+1", "above_valence_band_eV": 0.24, "below_conduction_band_eV": 2.56}, {"charges": "+1/0", "above_valence_band_eV": 0.55, "below_conduction_band_eV": 2.26}, {"charges": "0/-1", "above_valence_band_eV": 1.38, "below_conduction_band_eV": 1.43}], "formation_energy_with_fermi_level_at_valence_band_top_eV": {"+3": -0.06, "+2": 0.88, "+1": 0.43, "0": 0.97, "-1": 2.35}, "formation_energy_with_fermi_level_in_mid_gap_eV": 0.95, "growth_for_these_energies": {"favours_the_defect": "most", "chemical_potentials_from_elements_at_0_K_eV": {"As": -0.67, "Se": -2.85}, "in_equilibrium_with": ["solid Ba₅As₄ (structure by analogy)", "solid Ba₃As₄ (structure by analogy)"]}, "unpaired_electrons": {"+3": 0, "+1": 2, "0": 1, "-1": 0}, "capture_of_a_carrier": {"charge_before": 0, "captures": "electron", "zero_phonon_line_eV": 1.43, "relaxation_energy_eV": 0.44, "mean_phonon_energy_meV": 16, "huang_rhys_factor": 27.8, "classical_barrier_to_nonradiative_capture_eV": 0.57, "emission_peak_if_radiative_eV": 1.0, "emission_width_at_300_K_eV": 0.36}}, "structure": {"cell": {"a": 6.609}, "sites": [["Ba", "4a", 0, 0, 0], ["Se", "4b", 0.5, 0.5, 0.5]], "relaxed_in": "r²SCAN+rVV10", "starting_structure": "a measured one from the Crystallography Open Database"}, "ground_state": {"method": "r²SCAN+rVV10", "program": "our DFT code", "energy_above_hull_meV_per_atom": 0, "magnetic_order": "none"}, "notes_on_the_results": {"notes": ["Aligned by the mean electrostatic potential, HSE06's valence-band top lies 0.32 eV below r²SCAN+rVV10's, and its conduction-band bottom 0.26 eV above r²SCAN+rVV10's, whose gap is 2.23 eV with the supercell's settings. Unless it is said below, a deep level stays put while those edges move, so its depth changes by that edge's shift.", "The level (+3/+1) takes more than one electron at once (negative U), and there the charge +2 lies 0.69 eV higher.", "At a charge of −1, it has 6 Ba at 3.25 Å, where Se had 6 Ba at 3.30 Å. At a charge of 0, with one unpaired electron and 72% of the atoms' spin on one As, it has 6 Ba at 3.32 to 3.36 Å, where Se had 6 Ba at 3.30 Å. At a charge of +1, with two unpaired electrons and 70% of the atoms' spin on one As, it has 6 Ba at 3.44 Å, where Se had 6 Ba at 3.30 Å. At a charge of +3, it has 2 Se at 2.44 Å and 3 Ba at 3.04 to 3.26 Å, where Se had 6 Ba at 3.30 Å (of which 3 Ba are now 5.06 to 5.52 Å away), and lies 2.5 Å off the site, and one Ba atom has moved 0.9 Å away from the defect's site.", "At a charge of 0 the defect can capture an electron from the conduction-band bottom, which frees 1.43 eV. The atoms then move, by 3.1 amu^½ Å in mass-weighted distance, and give 0.44 eV to phonons, so the emission peaks at 1.00 eV. Of that relaxation, 0.19 eV is the correction for the cell's size, mostly for the ions' polarisation beyond it. The motion and its forces are only those within the cell. By the forces that set off that motion, the phonons' mean energy is 16 meV, and so the Huang–Rhys factor is 28. That makes the band 0.19 eV wide at half its height in the cold, and 0.36 eV at 300 K. The two states' parabolas cross 0.57 eV up, which is the classical barrier to capture without light. Any error in HSE06's gap passes into these energies. Stiff modes rule the phonons' mean energy, so the Huang–Rhys factor is a lower bound. In our tests in GaN, this method's emission peaks were 0.15 to 0.9 eV too low.", "That near the valence-band top, and at so high a charge, (+3/+1) may not lie in the gap at all, given the error of the correction for the cell's size.", "With the Fermi level less than 0.02 eV above the valence-band top, or less than 0.46 eV below the conduction-band bottom, its energy is below zero, so it would form until it had pushed the Fermi level back.", "The level (+3/+1) lies inside r²SCAN's own valence band, and would leave the gap if it moved with that edge to HSE06's. Each charge's spin was chosen at a k-point that splits degenerate levels, and in PBEsol unless another came close there, so a higher one may be the true one. At a charge of +3 it has moved so far that it is really an interstitial beside a vacancy. Only the nearest neighbours are listed, so longer bonds may be left out. HSE06 often makes so wide a gap too narrow, by a few tenths of an eV or, in the widest, by over 2 eV, so levels may lie further from one edge or both than is given, and one just inside the true gap may be missed. The edges' error also passes into the formation energies of charged states, and of those with a shallow or localised carrier."]}, "run_times": {"this_property": ["Our DFT code, r²SCAN single point, 2 runs (2 atoms): 5 s (5×5×5 k-mesh) and 5 s (8×8×8 k-mesh) on 4 vCPUs (AMD EPYC).", "Our DFT code, r²SCAN single point with band energies, 4 runs (2 atoms): from 4 s (5×5×5 k-mesh, bands at 11 k-points) to 6 s (5×5×5 k-mesh, bands at 47 k-points) on 4 vCPUs (AMD EPYC), summing to 20 s.", "Our DFT code, HSE06 single point with band energies (2 atoms, 5×5×5 k-mesh, bands at 2 k-points): 10 s on 16 vCPUs (AMD EPYC).", "Our DFT code, r²SCAN DFPT Γ-point phonons, permittivity and Born charges with their ground state (2 atoms, 6×6×6 k-mesh, further k-points of its own for the field's response): 13 s on 4 vCPUs (AMD EPYC).", "pydefect, finite-size charge corrections, 24 runs: 2 to 3 s each on 4 vCPUs, summing to 55 s.", "Its runs, timed or not, include those on the perfect crystal, and any on an element, but not those behind its hull of competing phases."]}}